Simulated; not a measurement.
{"formula": "LaAuSn2", "space_group": "Immm", "property": "electric field gradients and quadrupole couplings", "method": {"name": "r²SCAN", "program": "dft", "known_error": "These runs use's own PAW data, which differ from the ground state's."}, "notes": ["The gradients are for atoms at rest. Vzz is the tensor's principal value of largest size. A coupling is the size of eQVzz/h, for the isotope's tabulated quadrupole moment Q (Stone, IAEA, INDC(NDS)-0833, 2021). A site's number counts its element's sites in the structure's order.", "Spin–orbit coupling is left out, which can move the gradients at and beside Au and Sn. In our tests it moved some heavy elements' by next to nothing, and Bi's in Bi₂Se₃ by over half.", "The remaining notes are on the crystal's structure and ground state.", "r²SCAN puts grey tin, the reference for Sn, about 0.1 eV per atom too far below white tin, the metal (against the real difference in Mehl et al., arXiv:2010.07168). So a metal's formation energy can be about 0.1 eV too high for each Sn atom, as our fit to measured intermetallics also finds, with a wide scatter. That changes its energy above the hull only where elemental Sn is a competing phase."], "caution": "Some of these results are doubtful; see the notes after them.", "structure": {"cell": {"a": 4.734, "b": 9.55, "c": 18.657}, "sites": [["La", "4g", 0, 0.246, 0], ["La", "4i", 0, 0, 0.2002], ["Au", "8l", 0, 0.254, 0.3537], ["Sn", "4i", 0, 0, 0.4246], ["Sn", "4j", 0.5, 0, 0.0744], ["Sn", "8l", 0, 0.3461, 0.1963]], "relaxed_in": "r²SCAN", "starting_structure": "a calculated one from the Alexandria database"}, "values": {"sites": {"La1": {"Vzz_1e21_V_per_m2": 0.87, "asymmetry": 0.03, "isotope": "139La", "quadrupole_coupling_size_MHz": 4.33, "highest_NQR_line_MHz": 0.928}, "La2": {"Vzz_1e21_V_per_m2": 2.02, "asymmetry": 0.54, "isotope": "139La", "quadrupole_coupling_size_MHz": 10.1, "highest_NQR_line_MHz": 2.09}, "Au": {"Vzz_1e21_V_per_m2": 5.5, "asymmetry": 0.15, "Vzz_axis": "at 79° to its shortest bond (to Sn)", "isotope": "197Au", "quadrupole_coupling_size_MHz": 72.7, "highest_NQR_line_MHz": 36.5}, "Sn1": {"Vzz_1e21_V_per_m2": 10.0, "asymmetry": 0.99}, "Sn2": {"Vzz_1e21_V_per_m2": -8.12, "asymmetry": 0.82}, "Sn3": {"Vzz_1e21_V_per_m2": 15.4, "asymmetry": 0.21}}}, "ground_state": {"method": "r²SCAN", "program": "dft", "energy_above_hull_meV_per_atom": 45, "magnetic_order": "none"}, "notes_on_the_results": {"notes": ["Among the atoms of Au, Vzz lies along 2 different directions.", "By Löwdin's projections in the DFT code, Au's d orbitals hold 9.59 electrons, and dxy + dx²−y² − (dxz + dyz)/2 − dz² is −0.02, with z along the axis of Vzz. These counts move charge from anions to cations, so they compare only between sites with like neighbours, and to about 0.03 electron. A positive imbalance makes Vzz more positive, but uneven p orbitals, which aren't counted, often outweigh it.", "The gradient at Au is less sure than the known error says. Those of linear gold(I) were 11 to 38% too small, and those of square-planar gold(III) up to 1.9 mm/s off, most of all where the measured one is near zero.", "At La1, La2, Sn1, Sn2 and Sn3, a coarser mesh of k-points may change the gradient by up to a quarter, or by 0.04 × 10²¹ V/m² where it is small.", "Where the asymmetry is near 1, Vzz's sign and axis say little.", "The remaining notes are on the crystal's structure and ground state.", "Another structure of this formula, one from Alexandria in space group P2_1/m, lies 33 meV per atom below the crystal."]}, "run_times": {"this_property": ["r²SCAN single point with electric field gradients (16 atoms, 540 k-points): 6.6 min on 4 vCPUs (Intel Xeon).", "r²SCAN single point with electric field gradients on a coarser k-mesh as a check (16 atoms, 288 k-points): 59 s on 4 vCPUs (Intel Xeon).", "r²SCAN single point (16 atoms, 288 k-points): 30 s on 16 vCPUs (Intel Xeon).", "Together these used 38 vCPU-minutes."]}}